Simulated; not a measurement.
{"series": "Loss of Et from GaEtₙ as a radical, in the gas", "what_changes": "the number of ligands, n", "about": "These values are gathered from the members' own records, and the series may have further members that aren't given here. A pair of members is compared in the methods that have both. The methods disagree on it if two put it in opposite orders, each by more than any stated margin, and it's otherwise too close to tell if one is within that margin. Signs are counted likewise. A percentage is null where the mean size is within the margin. Agreement between methods doesn't show that they're right.", "quantities": [{"quantity": "the reaction's enthalpy at 298 K, in kJ/mol", "methods_and_checks": ["Single points, in Gaussian bases, on PBE0-D3(BJ) structures, with shared vibrational and spin–orbit terms. CCSD(T) is in a triple-zeta basis, with MP2's correction to quadruple zeta. A member may never have been made. The check that follows covers only the members that are marked as within it. On 36 measured main-group bond enthalpies (nearly all to H, halogens or alkyls, and none of them to Ga or In), ωB97M-V is off by a mean of 10 kJ/mol (3.1%), and passes the marks that were set beforehand."], "members": [{"member": "GaEt3", "ωB97M-V": 293.1, "PBE0-D3(BJ)": 279.8, "r²SCAN-D4": 265.5, "ωB97M(2)": 298.5, "CCSD(T)": 298.2}, {"member": "GaEt2", "ωB97M-V": 120.4, "PBE0-D3(BJ)": 126.8, "r²SCAN-D4": 124.8, "ωB97M(2)": 127.4, "CCSD(T)": 117.3}, {"member": "GaEt", "ωB97M-V": 234.1, "PBE0-D3(BJ)": 227.3, "r²SCAN-D4": 215.8, "ωB97M(2)": 239.2, "CCSD(T)": 236.8}], "agreement": {"margin": 4.0, "all methods": {"on_each_member's_sign": {"agree": 3, "disagree": 0}, "on_each_pair's_order": {"agree": 3, "disagree": 0}}, "PBE0-D3(BJ) against ωB97M-V": {"on_each_member's_sign": {"agree": 3, "disagree": 0}, "on_each_pair's_order": {"agree": 3, "disagree": 0}, "mean_difference": -4.57, "mean_absolute_difference_as_percent_of_the_mean_size": 4.1, "mean_absolute_difference_in_changes_between_members_as_percent_of_their_mean_size": 11.4}, "r²SCAN-D4 against ωB97M-V": {"on_each_member's_sign": {"agree": 3, "disagree": 0}, "on_each_pair's_order": {"agree": 3, "disagree": 0}, "mean_difference": -13.8, "mean_absolute_difference_as_percent_of_the_mean_size": 7.8, "mean_absolute_difference_in_changes_between_members_as_percent_of_their_mean_size": 18.5}, "ωB97M(2) against ωB97M-V": {"on_each_member's_sign": {"agree": 3, "disagree": 0}, "on_each_pair's_order": {"agree": 3, "disagree": 0}, "mean_difference": 5.83, "mean_absolute_difference_as_percent_of_the_mean_size": 2.7, "mean_absolute_difference_in_changes_between_members_as_percent_of_their_mean_size": 1.1}, "CCSD(T) against ωB97M-V": {"on_each_member's_sign": {"agree": 3, "disagree": 0}, "on_each_pair's_order": {"agree": 3, "disagree": 0}, "mean_difference": 1.57, "mean_absolute_difference_as_percent_of_the_mean_size": 1.7, "mean_absolute_difference_in_changes_between_members_as_percent_of_their_mean_size": 4.7}}}, {"quantity": "the length of the bond that breaks, in Å", "methods_and_checks": ["Relaxed in PBE0-D3(BJ), in the DFT code. On 33 measured gas-phase bond lengths, PBE0-D3(BJ) is off by a mean of 0.009 Å (0.5%), and passes the marks that were set beforehand."], "members": [{"member": "GaEt3", "PBE0-D3(BJ)": 1.974}, {"member": "GaEt2", "PBE0-D3(BJ)": 2.0}, {"member": "GaEt", "PBE0-D3(BJ)": 2.038}]}]}